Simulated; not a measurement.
{"formula": "Ba10Bi4O3", "space_group": "I4/mmm", "property": "surface energy and work function", "of": {"face": "(1 0 1)", "terminations": ["half a plane of BaO, with Ba at 0.37 Å, BaO at 0.73 Å and Ba at 1.09 Å beneath it as cut", "half a plane of BaO, with Ba at 0.40 Å and Bi at 0.88 Å beneath it as cut"]}, "method": {"name": "r²SCAN+rVV10 on a slab", "program": "dft", "known_error": "In our r²SCAN tests, work functions were 0.2 eV too low on average and up to 0.7 (37 faces of 16 crystals), and five elements' mean surface energies within 21% of measurement; compounds' are untested."}, "notes": ["The surface stress is rough: in our test on one face of a metal, it went from 0.8 to 1.9 N/m with the mesh and the thickness.", "The cut leaves half of one plane on each side, and a face that ends in a whole plane can have very different values.", "The cut breaks 13.0 Ba–Bi (3.63 to 3.85 Å) and 3.7 Ba–O (2.69 to 3.02 Å) bonds per nm², for the two new faces together.", "The slab's two sides differ, so its energy and stress are their means, and any pair of numbers is in the order of the terminations.", "The slab is bare and stoichiometric. A learned potential (PET-OMat) chose its cut and starting positions, from which r²SCAN+rVV10 relaxed it, with its middle held. A reconstruction may have been missed, and no other thickness was tried.", "The values leave out spin–orbit coupling."], "caution": "Some of these results are doubtful; see the notes after them.", "structure": {"cell": {"a": 5.371, "c": 39.875}, "sites": [["Ba", "4c", 0, 0.5, 0], ["Ba", "4e", 0, 0, 0.0681], ["Ba", "4e", 0, 0, 0.2129], ["Ba", "8g", 0, 0.5, 0.137], ["Bi", "4e", 0, 0, 0.3016], ["Bi", "4e", 0, 0, 0.4321], ["O", "2a", 0, 0, 0], ["O", "4e", 0, 0, 0.1371]], "relaxed_in": "r²SCAN+rVV10", "starting_structure": "a calculated one from the Alexandria database", "slab": {"atoms": 68, "thickness_A": 10.6, "surface_cell": {"a": 5.37, "b": 40.23, "gamma": 90.0}}}, "values": {"mean_surface_energy_J_per_m2": 0.54, "work_function_eV": [2.57, 2.07], "mean_tensile_surface_stress_averaged_over_directions_N_per_m": 0.8, "outer_atoms_move_out_from_slab_middle_A": [{"Ba": 0.13, "O": -0.17}, {"Ba": 0.06, "O": -0.24}]}, "ground_state": {"method": "r²SCAN+rVV10", "program": "dft", "energy_above_hull_meV_per_atom": 20, "magnetic_order": "none"}, "notes_on_the_results": {"notes": ["Those differ slightly, which adds to the error of any difference between the runs, and can by itself fail a check.", "Another cut of this face gives 0.52 J/m², as the mean of its two sides.", "Another cut of this face gives 0.56 J/m²."]}, "run_times": {"this_property": ["The learned potential PET-OMat, first guess at the structure, which DFT may not use (17 atoms): 10 s on 4 vCPUs (AMD EPYC).", "The learned potential PET-OMat, screening and relaxations of candidate slabs, 4 runs: from 3.2 min (at most 112 atoms, 1 face) to 7.6 min (at most 112 atoms, 12 faces) on 16 vCPUs (AMD EPYC), summing to 19 min.", "r²SCAN+rVV10 relaxation in a fixed cell (17 atoms, 49 k-points, cell with vacuum, 7 steps): 2.5 min on 16 vCPUs (AMD EPYC).", "r²SCAN+rVV10 single point (17 atoms, 121 k-points, cell with vacuum): 45 s on 16 vCPUs (AMD EPYC).", "r²SCAN+rVV10 single point, 11 runs: from 28 s (17 atoms, 121 k-points, cell with vacuum) to 5.5 min (68 atoms, 22 k-points, cell with vacuum) on 16 vCPUs (AMD EPYC), summing to 25 min.", "r²SCAN+rVV10 relaxation in a fixed cell, 6 runs (cell with vacuum): from 24 s (17 atoms, 49 k-points, 5 steps) to 12 min (102 atoms, 8 k-points, 10 steps) on 16 vCPUs (AMD EPYC), summing to 23 min.", "Together these used 19 vCPU-hours.", "These runs were for 7 cuts of its faces together."]}}